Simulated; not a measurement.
{"material": "β-Al₀.₂₅Ga₁.₇₅O₃/β-Al₀.₅In₀.₂₅Ga₁.₂₅O₃ on β-Al₀.₅In₀.₂₅Ga₁.₂₅O₃(001)", "family": "junctions of β-Ga₂O₃'s alloys", "design": {"substrate": "beta-Al0.5In0.25Ga1.25O3", "face": "001", "first": "beta-Al0.25Ga1.75O3", "second": "beta-Al0.5In0.25Ga1.25O3"}, "junction": "β-Al₀.₂₅Ga₁.₇₅O₃/β-Al₀.₅In₀.₂₅Ga₁.₂₅O₃ on β-Al₀.₅In₀.₂₅Ga₁.₂₅O₃(001)", "structure": "β-gallia", "substrate": "β-Al₀.₅In₀.₂₅Ga₁.₂₅O₃", "face": "(001)", "method": {"program": "dft", "version": "0.2.0 for most permittivities and relaxations of superlattices", "settings": "PAW at 520 eV. Each layer is relaxed in r²SCAN as a strained bulk crystal. Its band edges are those of a dielectric-dependent hybrid, which is PBE0 with its share of exact exchange set once to the inverse of the layer's electronic permittivity in r²SCAN. r²SCAN adds the shifts from a finer k-mesh and from spin–orbit coupling. The potentials at the atoms of an r²SCAN superlattice line up the two layers, whose middles are held while the interfaces relax, and the barriers are the mean of its two interfaces'."}, "check_against_measurements": {"summary": "The barrier for electrons was compared with 10 measured junctions of β-(Al,Ga)₂O₃ on β-Ga₂O₃ (Bhuiyan et al., 2020, 2021 and 2023; Wakabayashi et al., 2018), each a valence offset from photoemission plus measured gaps, with up to 52% Al, which was rounded to eighths. Its mean error was 0.07 eV in a value and 0.12 eV in a change between two junctions, but nine of the ten come from one laboratory and are uncertain by 0.15 to 0.2 eV, and four are on (100), which isn't offered here since its calculated value depends by up to 0.2 eV on where the alloy's cell is cut. The barrier for holes, on which the type of alignment rests, failed its check, and the face's effect, alloys with In or more Al, other substrates and the gaps are unchecked.", "properties": {"barrier for electrons": {"bar": "met", "least_change_taken_as_resolved": "0.2 eV"}}, "failed": {"barrier for holes": "an error in a change of 0.133 eV, against a bar of 0.06 and 0.125 for predicting no change"}}, "warnings": "An alloy is one small ordered cell, the interfaces are undoped, and the atoms don't vibrate. Whether a layer could be grown, or would relax its strain, separate or take another structure, is untested.", "definitions": "The barrier for electrons is the second layer's conduction edge less the first's, and that for holes is the first's valence edge less the second's. Of the four methods, the last is the result, and the only one that the check against measurements speaks of. The substrate only sets the lattice in the plane. Strain is positive under tension, against a lattice that in an alloy is interpolated linearly between calculated ones.", "barriers_from_the_first_layer_into_the_second_eV": {"r²SCAN": {"electrons": 0.031, "holes": -0.098}, "HSE06": {"electrons": -0.001, "holes": -0.103}, "dielectric-dependent hybrid": {"electrons": 0.02, "holes": -0.064}, "that hybrid with spin–orbit coupling": {"electrons": 0.02, "holes": -0.064}}, "calculated_alignment": "between straddling and staggered, as one barrier is under 0.1 eV", "layers": [{"material": "β-Al₀.₂₅Ga₁.₇₅O₃", "is_an_ordered_model_of_an_alloy": true, "strains_along_the_cell_vectors_in_the_plane_percent": [1.03, 1.03], "principal_strains_in_the_plane_percent": [1.03, 1.03], "strain_along_the_growth_percent": -0.62, "mean_bonds_A": {"Al–O": 1.954, "Ga–O": 2.004, "Ga–O in tetrahedra": 1.85}, "electronic_permittivity_r2scan": 3.68, "share_of_exact_exchange": 0.272, "orbitals_of_the_edges_r2scan": {"valence": {"O 2p": 0.985, "Ga 3d": 0.011}, "conduction": {"O 2s": 0.311, "O 2p": 0.026, "Al 3s": 0.041, "Ga 4s": 0.612, "Ga 4p": 0.01}}, "gap_eV": {"r²SCAN": 3.067, "HSE06": 4.203, "dielectric-dependent hybrid": 5.148, "that hybrid with spin–orbit coupling": 5.149}, "structure_before_relaxing_A": {"symbols": ["O", "O", "O", "O", "O", "O", "O", "O", "O", "O", "O", "O", "Al", "Ga", "Ga", "Ga", "Ga", "Ga", "Ga", "Ga"], "cell": [[12.324, 0.0, 0.0], [0.0, 3.054, 0.0], [-1.375362, 0.0, 5.582643]], "positions": [[1.88217, 0.0, 0.614091], [8.04417, 1.527, 0.614091], [5.759236, 0.0, 1.434739], [11.921236, 1.527, 1.434739], [9.590915, 0.0, 2.439615], [3.428915, 1.527, 2.439615], [1.357723, 0.0, 3.143028], [7.519723, 1.527, 3.143028], [5.189402, 0.0, 4.147904], [-0.972598, 1.527, 4.147904], [9.066468, 0.0, 4.968553], [2.904468, 1.527, 4.968553], [7.701976, 0.0, 1.75295], [1.539976, 1.527, 1.75295], [3.246662, 0.0, 3.829693], [9.408662, 1.527, 3.829693], [10.932891, 0.0, 1.144442], [4.770891, 1.527, 1.144442], [0.015747, 0.0, 4.438201], [6.177747, 1.527, 4.438201]]}, "structure_after_relaxing_A": {"symbols": ["O", "O", "O", "O", "O", "O", "O", "O", "O", "O", "O", "O", "Al", "Ga", "Ga", "Ga", "Ga", "Ga", "Ga", "Ga"], "cell": [[12.324, 0.0, 0.0], [0.0, 3.054, 0.0], [-1.400658, 0.0, 5.582143]], "positions": [[1.841617, -0.0, 0.59777], [7.978485, 1.527, 0.657093], [5.830164, 0.0, 1.457637], [11.908976, 1.527, 1.433561], [9.511795, -0.0, 2.390689], [3.430014, 1.527, 2.430828], [1.357869, 0.0, 3.153868], [7.500389, 1.527, 3.114851], [5.183818, 0.0, 4.15313], [-1.022447, 1.527, 4.124366], [9.040374, -0.0, 4.96116], [2.932411, 1.527, 4.9974], [7.67853, -0.0, 1.75668], [1.522491, 1.527, 1.749302], [3.265226, 0.0, 3.843185], [9.379982, 1.527, 3.807822], [10.914668, -0.0, 1.151037], [4.828608, 1.527, 1.183212], [-0.026075, -0.0, 4.410005], [6.176529, 1.527, 4.447835]]}}, {"material": "β-Al₀.₅In₀.₂₅Ga₁.₂₅O₃", "is_an_ordered_model_of_an_alloy": true, "strains_along_the_cell_vectors_in_the_plane_percent": [0.0, 0.0], "principal_strains_in_the_plane_percent": [-0.0, -0.0], "strain_along_the_growth_percent": 0.21, "mean_bonds_A": {"In–O": 2.136, "Al–O": 1.959, "Ga–O": 2.0, "Ga–O in tetrahedra": 1.848}, "electronic_permittivity_r2scan": 3.6, "share_of_exact_exchange": 0.278, "orbitals_of_the_edges_r2scan": {"valence": {"O 2p": 0.983, "Ga 3d": 0.009}, "conduction": {"O 2s": 0.293, "O 2p": 0.064, "In 5s": 0.135, "Al 3s": 0.077, "Ga 4s": 0.417, "Ga 4p": 0.008}}, "gap_eV": {"r²SCAN": 3.0, "HSE06": 4.1, "dielectric-dependent hybrid": 5.104, "that hybrid with spin–orbit coupling": 5.105}, "structure_before_relaxing_A": {"symbols": ["O", "O", "O", "O", "O", "O", "O", "O", "O", "O", "O", "O", "In", "Al", "Ga", "Al", "Ga", "Ga", "Ga", "Ga"], "cell": [[12.324, 0.0, 0.0], [0.0, 3.054, 0.0], [-1.345803, 0.0, 5.656095]], "positions": [[1.885422, 0.0, 0.62217], [8.047422, 1.527, 0.62217], [5.766833, 0.0, 1.453616], [11.928833, 1.527, 1.453616], [9.603832, 0.0, 2.471714], [3.441832, 1.527, 2.471714], [1.374365, 0.0, 3.184381], [7.536365, 1.527, 3.184381], [5.211364, 0.0, 4.202479], [-0.950636, 1.527, 4.202479], [9.092775, 0.0, 5.033925], [2.930775, 1.527, 5.033925], [7.711258, 0.0, 1.776014], [1.549258, 1.527, 1.776014], [3.266939, 0.0, 3.880081], [9.428939, 1.527, 3.880081], [10.93895, 0.0, 1.159499], [4.77695, 1.527, 1.159499], [0.039247, 0.0, 4.496596], [6.201247, 1.527, 4.496596]]}, "structure_after_relaxing_A": {"symbols": ["O", "O", "O", "O", "O", "O", "O", "O", "O", "O", "O", "O", "In", "Al", "Ga", "Al", "Ga", "Ga", "Ga", "Ga"], "cell": [[12.324, 0.0, 0.0], [0.0, 3.054, 0.0], [-1.359849, 0.0, 5.667762]], "positions": [[1.830222, -0.0, 0.669733], [8.116457, 1.527, 0.48028], [5.604048, -0.0, 1.37637], [12.005804, 1.527, 1.488882], [9.742717, 0.0, 2.602324], [3.31416, 1.527, 2.415688], [1.324118, -0.0, 3.151851], [7.640486, 1.527, 3.358929], [5.148751, -0.0, 4.127637], [-0.947633, 1.527, 4.258797], [9.253909, 0.0, 5.078506], [2.866158, 1.527, 4.970337], [7.69747, -0.0, 1.81717], [1.495562, 1.527, 1.787469], [3.204988, -0.0, 3.816988], [9.537588, 1.527, 3.981693], [11.011238, 0.0, 1.214052], [4.618577, 1.527, 1.088569], [0.041475, 0.0, 4.537378], [6.135412, 1.527, 4.454961]]}}], "superlattice": {"thicknesses_A": {"β-Al₀.₂₅Ga₁.₇₅O₃": 14.0, "β-Al₀.₅In₀.₂₅Ga₁.₂₅O₃": 14.2}, "atoms_held": [1, 4, 7, 10, 13, 16, 19, 21, 23, 25, 26, 28, 31, 34, 37, 39, 41, 44, 46, 48, 51, 53, 54, 56, 58, 60, 63, 66, 69, 72, 75, 78, 80, 82, 85, 88, 91, 93, 95, 98], "structure_before_relaxing_A": {"symbols": ["O", "O", "O", "O", "O", "O", "O", "O", "O", "O", "O", "O", "O", "O", "O", "O", "O", "O", "O", "O", "O", "O", "O", "O", "O", "O", "O", "O", "O", "O", "Al", "Al", "Al", "Ga", "Ga", "Ga", "Ga", "Ga", "Ga", "Ga", "Ga", "Ga", "Ga", "Ga", "Ga", "Ga", "Ga", "Ga", "Ga", "Ga", "O", "O", "O", "O", "O", "O", "O", "O", "O", "O", "O", "O", "O", "O", "O", "O", "O", "O", "O", "O", "O", "O", "O", "O", "O", "O", "O", "O", "O", "O", "In", "In", "Al", "Al", "Ga", "Ga", "Ga", "Al", "Al", "Al", "Ga", "Ga", "Ga", "Ga", "Ga", "Ga", "Ga", "Ga", "Ga", "Ga"], "cell": [[12.324, 0.0, 0.0], [0.0, 3.054, 0.0], [5.422732, 0.0, 28.124763]], "positions": [[1.841617, 0.0, 0.59777], [12.764959, 0.0, 6.179913], [11.364301, 0.0, 11.762056], [7.978485, 1.527, 0.657093], [6.577827, 1.527, 6.239236], [5.177169, 1.527, 11.821379], [5.830164, 0.0, 1.457637], [4.429506, 0.0, 7.03978], [3.028848, 0.0, 12.621923], [11.908976, 1.527, 1.433561], [10.508318, 1.527, 7.015704], [9.10766, 1.527, 12.597847], [9.511795, 0.0, 2.390689], [8.111137, 0.0, 7.972832], [6.710479, 0.0, 13.554975], [3.430014, 1.527, 2.430828], [2.029356, 1.527, 8.012971], [12.952698, 1.527, 13.595114], [1.357869, 0.0, 3.153868], [12.281211, 0.0, 8.736011], [7.500389, 1.527, 3.114851], [6.099731, 1.527, 8.696994], [5.183818, 0.0, 4.15313], [3.78316, 0.0, 9.735273], [11.301553, 1.527, 4.124366], [9.900895, 1.527, 9.706509], [9.040374, 0.0, 4.96116], [7.639716, 0.0, 10.543303], [2.932411, 1.527, 4.9974], [13.855753, 1.527, 10.579543], [7.67853, 0.0, 1.75668], [6.277872, 0.0, 7.338823], [4.877214, 0.0, 12.920966], [1.522491, 1.527, 1.749302], [12.445833, 1.527, 7.331445], [11.045175, 1.527, 12.913588], [3.265226, 0.0, 3.843185], [1.864568, 0.0, 9.425328], [9.379982, 1.527, 3.807822], [7.979324, 1.527, 9.389965], [10.914668, 0.0, 1.151037], [9.51401, 0.0, 6.73318], [8.113352, 0.0, 12.315323], [4.828608, 1.527, 1.183212], [3.42795, 1.527, 6.765355], [14.351292, 1.527, 12.347498], [12.297925, 0.0, 4.410005], [10.897267, 0.0, 9.992148], [6.176529, 1.527, 4.447835], [4.775871, 1.527, 10.029978], [9.972653, 0.0, 17.458972], [8.612804, 0.0, 23.126734], [3.934888, 1.527, 17.269519], [14.899039, 1.527, 22.937281], [13.746479, 0.0, 18.165609], [12.38663, 0.0, 23.833371], [7.824235, 1.527, 18.278121], [6.464386, 1.527, 23.945883], [5.561148, 0.0, 19.391563], [16.525299, 0.0, 25.059325], [11.456591, 1.527, 19.204927], [10.096742, 1.527, 24.872689], [10.826398, 0.0, 14.273328], [9.466549, 0.0, 19.94109], [8.1067, 0.0, 25.608852], [4.818766, 1.527, 14.480406], [15.782917, 1.527, 20.148168], [14.423068, 1.527, 25.81593], [14.651031, 0.0, 15.249114], [13.291182, 0.0, 20.916876], [11.931333, 0.0, 26.584638], [8.554647, 1.527, 15.380274], [7.194798, 1.527, 21.048036], [5.834949, 1.527, 26.715798], [6.432189, 0.0, 16.199983], [5.07234, 0.0, 21.867745], [16.036491, 0.0, 27.535507], [12.368438, 1.527, 16.091814], [11.008589, 1.527, 21.759576], [9.64874, 1.527, 27.427338], [15.839901, 0.0, 18.606409], [14.480052, 0.0, 24.274171], [9.637993, 1.527, 18.576708], [8.278144, 1.527, 24.24447], [12.707268, 0.0, 14.938465], [11.347419, 0.0, 20.606227], [9.98757, 0.0, 26.273989], [6.715868, 1.527, 15.10317], [5.356019, 1.527, 20.770932], [16.32017, 1.527, 26.438694], [6.829669, 0.0, 18.003291], [5.46982, 0.0, 23.671053], [12.761008, 1.527, 17.877808], [11.401159, 1.527, 23.54557], [9.543755, 0.0, 15.658855], [8.183906, 0.0, 21.326617], [6.824057, 0.0, 26.994379], [3.313692, 1.527, 15.576438], [14.277843, 1.527, 21.2442], [12.917994, 1.527, 26.911962]]}, "structure_after_relaxing_A": {"symbols": ["O", "O", "O", "O", "O", "O", "O", "O", "O", "O", "O", "O", "O", "O", "O", "O", "O", "O", "O", "O", "O", "O", "O", "O", "O", "O", "O", "O", "O", "O", "Al", "Al", "Al", "Ga", "Ga", "Ga", "Ga", "Ga", "Ga", "Ga", "Ga", "Ga", "Ga", "Ga", "Ga", "Ga", "Ga", "Ga", "Ga", "Ga", "O", "O", "O", "O", "O", "O", "O", "O", "O", "O", "O", "O", "O", "O", "O", "O", "O", "O", "O", "O", "O", "O", "O", "O", "O", "O", "O", "O", "O", "O", "In", "In", "Al", "Al", "Ga", "Ga", "Ga", "Al", "Al", "Al", "Ga", "Ga", "Ga", "Ga", "Ga", "Ga", "Ga", "Ga", "Ga", "Ga"], "cell": [[12.324, 0.0, 0.0], [0.0, 3.054, 0.0], [5.422732, 0.0, 28.124763]], "positions": [[1.85583, 0.0, 0.583756], [12.764959, 0.0, 6.179913], [11.351346, -0.0, 11.769595], [7.95142, 1.527, 0.660505], [6.577827, 1.527, 6.239236], [5.218728, 1.527, 11.842928], [5.815901, 0.0, 1.421966], [4.429506, 0.0, 7.03978], [3.074302, 0.0, 12.658337], [11.915404, 1.527, 1.459511], [10.508318, 1.527, 7.015704], [9.091814, 1.527, 12.59785], [9.508304, 0.0, 2.378699], [8.111137, 0.0, 7.972832], [6.751008, -0.0, 13.649804], [3.43101, 1.527, 2.419148], [2.029356, 1.527, 8.012971], [12.957486, 1.527, 13.577143], [1.361843, 0.0, 3.153522], [12.281211, 0.0, 8.736011], [7.49544, 1.527, 3.111358], [6.099731, 1.527, 8.696994], [5.186058, 0.0, 4.142944], [3.78316, 0.0, 9.735273], [11.299065, 1.527, 4.131131], [9.900895, 1.527, 9.706509], [9.040374, 0.0, 4.96116], [7.636574, -0.0, 10.553427], [2.932411, 1.527, 4.9974], [13.876911, 1.527, 10.590435], [7.664598, -0.0, 1.766538], [6.277872, 0.0, 7.338823], [4.945168, 0.0, 12.96305], [1.524911, 1.527, 1.737894], [12.445833, 1.527, 7.331445], [11.014234, 1.527, 12.921455], [3.26276, -0.0, 3.839618], [1.864568, 0.0, 9.425328], [9.384292, 1.527, 3.804446], [7.979324, 1.527, 9.389965], [10.928302, 0.0, 1.144151], [9.51401, 0.0, 6.73318], [8.097398, -0.0, 12.339762], [4.807448, 1.527, 1.149764], [3.42795, 1.527, 6.765355], [14.383706, 1.527, 12.354899], [12.297925, 0.0, 4.410005], [10.894185, -0.0, 9.998892], [6.176529, 1.527, 4.447835], [4.783781, 1.527, 10.047221], [9.946705, -0.0, 17.445685], [8.612804, 0.0, 23.126734], [3.976556, 1.527, 17.265659], [14.899039, 1.527, 22.937281], [13.746479, 0.0, 18.165609], [12.379711, -0.0, 23.822557], [7.824235, 1.527, 18.278121], [6.472229, 1.527, 23.962954], [5.561148, 0.0, 19.391563], [16.508255, -0.0, 25.035589], [11.456591, 1.527, 19.204927], [10.111622, 1.527, 24.892783], [10.849717, -0.0, 14.321963], [9.466549, 0.0, 19.94109], [8.136279, 0.0, 25.623733], [4.799797, 1.527, 14.331456], [15.782917, 1.527, 20.148168], [14.406983, 1.527, 25.83344], [14.689244, -0.0, 15.317404], [13.291182, 0.0, 20.916876], [11.987887, 0.0, 26.603898], [8.497842, 1.527, 15.325273], [7.194798, 1.527, 21.048036], [5.799855, 1.527, 26.691313], [6.390384, -0.0, 16.169408], [5.07234, 0.0, 21.867745], [15.979526, -0.0, 27.479441], [12.375964, 1.527, 16.103208], [11.008589, 1.527, 21.759576], [9.757124, 1.527, 27.490016], [15.839901, 0.0, 18.606409], [14.450447, -0.0, 24.27781], [9.637993, 1.527, 18.576708], [8.299561, 1.527, 24.250313], [12.763905, 0.0, 14.96945], [11.347419, 0.0, 20.606227], [10.034212, 0.0, 26.317511], [6.631149, 1.527, 15.051936], [5.356019, 1.527, 20.770932], [16.288966, 1.527, 26.39191], [6.818171, 0.0, 17.983238], [5.46982, 0.0, 23.671053], [12.7682, 1.527, 17.880987], [11.401159, 1.527, 23.54557], [9.498564, -0.0, 15.650702], [8.183906, 0.0, 21.326617], [6.797449, 0.0, 26.932328], [3.38049, 1.527, 15.548778], [14.277843, 1.527, 21.2442], [12.947802, 1.527, 27.013179]]}}, "run_times": ["r²SCAN relaxation of a strained layer in the DFT code, 2 runs (20 atoms): 25 to 56 s each on 16 vCPUs (AMD EPYC, Intel Xeon).", "r²SCAN bands and permittivity of a strained layer in the DFT code, 2 runs (20 atoms): 82 to 144 s each on 16 vCPUs (AMD EPYC, Intel Xeon).", "r²SCAN, HSE06, dielectric-dependent hybrid and spin–orbit levels of a strained layer in the DFT code, 2 runs (20 atoms): 68 to 77 s each on 16 vCPUs (AMD EPYC).", "r²SCAN relaxation of the superlattice (100 atoms): 78 s on 16 vCPUs (AMD EPYC)."]}